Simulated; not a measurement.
{"formula": "Mg8Rh2In", "space_group": "C2/m", "property": "relaxed structure and formation energy", "method": {"name": "r²SCAN", "program": "dft", "known_error": "On alloys and other crystals with few anions or none in our tests, it missed measured formation enthalpies by 0.05 eV per atom and volumes by 1.5% on average. Its competing phases and elements may have used any of our builds. Put on one zero, their energies agreed within 0.13 meV per atom in nine of ten, but about one magnetic run in fifty ended in another state."}, "notes": ["A learned potential took the relaxation's first steps, and DFT finished it. No distortion of lower symmetry was looked for, except any that an order of spins or orbitals brings, so the crystal may be unstable against one.", "The hull is built from a list of measured and predicted phases of these elements, in the same method. Most of those were relaxed by a learned potential and then loosely by DFT, which in a few left the potential's cell as it was.", "In our tests the cohesive energies of 22 transition metals missed by 0.4 eV per atom on average, and a compound carries its elements' errors in proportion.", "The states at the Fermi level are averaged over about 0.1 eV.", "A label such as Mg1 counts that element's sites, in the structure's order.", "The formation energy is relative to hcp Mg, fcc Rh and tetragonal In.", "Our list of phases has no other structure of this formula, so none was compared."], "values": {"formation_energy_eV_per_atom": -0.223, "energy_above_hull_meV_per_atom": 89, "cohesive_energy_eV_per_atom": 2.67, "band_gap_eV": 0.0, "states_at_fermi_level_per_eV_per_atom": 0.3, "unenhanced_sommerfeld_coefficient_mJ_per_K2_per_mol_of_atoms": 0.71, "density_g_per_cm3": 3.76, "volume_Å3_per_atom": 20.66, "magnetic_order": "none", "dimensions_of_bonding": 3, "is_polar": false, "nearest_neighbours_Å": {"Mg–Rh": 2.57, "Mg–In": 2.98}, "neighbours": {"Mg1": "2 Rh at 2.57 Å (141° apart), 1 In at 3.00 Å and 8 Mg (2 at 3.15, 2 at 3.20 and 4 at 3.22 Å)", "Mg2": "2 Rh at 2.63 Å (99° apart), 8 Mg at 2.96 to 3.44 Å and 1 In at 2.98 Å", "Mg3": "2 Rh at 2.66 and 2.71 Å, 8 Mg at 2.97 to 3.44 Å and 2 In at 3.25 and 3.30 Å", "Rh": "8 Mg at 2.57 to 2.71 Å", "In": "12 Mg at 2.98 to 3.30 Å [cuboctahedron]"}, "lowest_mixture_of_other_formulas": [{"formula": "Mg44Rh7", "space_group": "F-43m", "share_of_atoms": 0.464, "formation_energy_eV_per_atom": -0.228, "structure_is_from": "the Materials Project"}, {"formula": "Mg3RhIn", "space_group": "Cmcm", "share_of_atoms": 0.455, "formation_energy_eV_per_atom": -0.377, "structure_is_by_analogy": true}, {"formula": "Mg2Rh", "space_group": "I4/mmm", "share_of_atoms": 0.082, "formation_energy_eV_per_atom": -0.429, "structure_is_from": "the Materials Project"}], "energy_above_that_mixture_meV_per_atom": 89}, "structure": {"cell": {"a": 8.14, "b": 11.735, "c": 4.85, "beta": 101.23}, "sites": [["Mg", "4g", 0, 0.256, 0], ["Mg", "4i", 0.3712, 0, 0.1768], ["Mg", "8j", 0.1876, 0.1367, 0.5681], ["Rh", "4h", 0, 0.3296, 0.5], ["In", "2a", 0, 0, 0]], "relaxed_in": "r²SCAN", "before_relaxation": {"source": "a calculated one from the Alexandria database", "space_group": "C2/m", "cell": {"a": 8.158, "b": 11.835, "c": 4.925, "beta": 101.26}, "sites": [["Mg", "4g", 0, 0.2564, 0], ["Mg", "4i", 0.3754, 0, 0.1866], ["Mg", "8j", 0.189, 0.1363, 0.5737], ["Rh", "4h", 0, 0.326, 0.5], ["In", "2a", 0, 0, 0]]}}, "notes_on_the_results": {"notes": ["No lower state came from starting with parallel or opposed spins."]}, "run_times": {"relaxation_and_ground_state": ["The learned potential PET-MAD, first guess at the structure, which DFT may not use (11 atoms): 13 s on 4 vCPUs (Intel Xeon).", "r²SCAN single point, 3 runs (11 atoms): from 11 s (160 k-points, light settings) to 14 s (45 k-points, spin-polarised) on 4 vCPUs (AMD EPYC), summing to 38 s.", "r²SCAN single point, 8 runs: from 9 s (11 atoms, 175 k-points, spin-polarised, light settings) to 18 s (22 atoms, 80 k-points, spin-polarised, light settings) on 16 vCPUs (AMD EPYC), summing to 1.7 min.", "r²SCAN relaxation, 2 runs (11 atoms): 16 s (200 k-points, 6 steps) and 21 s (441 k-points, 4 steps) on 16 vCPUs (AMD EPYC).", "r²SCAN single point with band energies (11 atoms, 200 k-points, bands at 305 k-points): 12 s on 16 vCPUs (AMD EPYC).", "Together these used 44 vCPU-minutes."]}}